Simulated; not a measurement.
{"step": "Al(Me-amd)I* → Al(Me-amd)* + I*", "abbreviations": {"Me-amd": "N,N'-dimethylacetamidinate, C4H9N2"}, "face": "NiAl(110)", "about": "Part of a network of reactions for the thermal atomic layer deposition of NiAl on itself. The slab was cut from the crystal at rev-vdW-DF2's lattice (a = 2.881 Å), and is 6.2 Å thick, with its lowest 50% of atoms held and Al and Ni outermost. In rev-vdW-DF2 it had the lowest surface energy of 8 endings of 5 low-index faces that aren't polar, each in its smallest cell, at chemical potentials midway between those of the film's equilibria with its two neighbouring solids. In rev-vdW-DF2's tests of this slab with Cl, CO and an adatom, a finer k-mesh than the energies' moved an energy of adsorption by up to 0.02 eV (1.2%), a wider cell (where the site was the same) by 0.01 eV (1.1%), and more held layers by 0.04 eV (2.9%), where the percentages are of those energies' mean size.", "method": "Plane-wave PAW DFT in our DFT code. rev-vdW-DF2 made the structures and vibrations, from starts that learned potentials proposed, and r²SCAN+rVV10, optB88-vdW and RPBE are single points on those structures. optB88-vdW is close kin to rev-vdW-DF2, so their agreement shows little, and RPBE has no dispersion, so it binds large fragments too weakly. A star marks what is adsorbed. Each fragment is alone in its cell on a clean face, where a film that grows is crowded and rough. Energies are electronic, with no zero-point energy unless they say so. The slab is Al32Ni32, with its lowest 32 atoms held, in a cell of 0.94 nm² by 25 Å, with a dipole correction. Its k-mesh is 2×2 shifted for structures and 3×3 for energies, which are extrapolated from a Gaussian smearing of 0.2 eV. Each energy had a search for lower electronic states. rev-vdW-DF2's also tested for a magnet, and the other methods have spin only where it found one. Wavenumbers are with the slab held still, so by the reduced mass the stretch of a bond to one of its atoms is too low, by up to about half where that atom is much the lighter. Reactants and products are each at their lowest found, and apart, from runs that aren't among those timed here. Atoms count as bonded within 1.22 times the sum of their covalent radii plus 0.1 Å, and hollows of different stacking aren't told apart.", "search": "The learned potential PET-MAD began 18 scans and 40 guesses with the bonds half made, and refined the lowest, which it also tried at 24 other places. Another learned potential climbed from 32 copies of the lowest tops. DFT tried 3 of the lowest paths, and a lower one may exist. Moves between sites and conformers are taken to be faster than the step. One calculator jumped between all these structures, which is the likely cause of any warning on its trajectory's energy.", "known_errors": ["Against 15 barriers of small molecules on Ru, Rh, Ir and NiAl, derived from measurements (three are those of functionals that match molecular beams, one of them RPBE), the mean absolute error was 0.41 eV (46% of the mean size) in rev-vdW-DF2, 0.50 (55%) in r²SCAN+rVV10, 0.35 (39%) in optB88-vdW and 0.16 (18%) in RPBE. On average rev-vdW-DF2 put the 7 from the gas 0.56 eV (77%) too low, the 5 splittings on the surface 0.29 eV (31%) too low and the 3 recombinations 0.28 eV (22%) too high. In rev-vdW-DF2, 29 differences between them of over 0.2 eV (0.87 on average) were 58% off, and 86% had the right sign. So rev-vdW-DF2 missed our pass mark (0.2 eV and 25%, with differences under 50% off and 85% right in sign). RPBE met it. Trends between faces are barely tested. No measured case had a halogen, a precursor or a large ligand, or was on Mo or a silicide.", "In all 26 whole reactions that were checked against tabulated enthalpies (of metal halides, carbonyls and RuO₄), all four methods put the way from the gaseous precursor to the film too far uphill, by a mean 1.6 to 1.9 eV a molecule (47% to 57% of the mean size). Their spread doesn't show this error, and how it's shared among the steps is unknown.", "A random 162 steps were searched again on PET-MAD alone, about three times as hard and from another seed. In rev-vdW-DF2 its top was over 0.1 eV lower (about 14% of a typical barrier) in 24, and that much higher in 11. Only 10 of the lower ones were converged saddles that lead to the products, and those were at most 0.5 eV lower.", "As a test of the program alone, VASP made r²SCAN+rVV10 single points on the same structures for 1099 steps of smaller fragments without spin. Its barriers differed from our DFT code's by a mean 0.004 eV (0.6% of their mean size), and by at most 0.03."], "outcome": "The top is a saddle that was converged on DFT's forces, with a negative curvature along its mode. DFT relaxations from its two sides gave the structures before and after it. Those could stop at 0.05 eV/Å, so either may be a shelf and no true minimum.", "top_above_the_reactants_eV": {"rev-vdW-DF2": 0.17, "r²SCAN+rVV10": 0.11, "optB88-vdW": 0.23, "RPBE": -0.1, "range": "0.33 eV, 216% of their mean size (0.12 eV without RPBE)"}, "reaction_energy_eV": {"rev-vdW-DF2": 0.01, "r²SCAN+rVV10": -0.15, "optB88-vdW": 0.13, "RPBE": -0.32, "range": "0.45 eV, 295% of their mean size (0.28 eV without RPBE)", "signs": "differ"}, "rates": {"about": "By transition-state theory, at kT/h over the highest in free energy of the top and the two sides, with no tunnelling, diffusion or count of equivalent paths. Where two fragments meet, a constant is per site, and is to be multiplied by both coverages. The adsorbate's atoms vibrate harmonically on a rigid slab, with imaginary modes and those under 50 cm⁻¹ raised to that, which understates the entropy of what is loosely bound.", "°C": [200, 300, 400], "forward": {"rev-vdW-DF2_zero_point_change_to_the_top_eV": -0.02, "rev-vdW-DF2_prefactor_over_the_top_at_300_°C_per_s": "2.6e+13", "log10_rate_constant_per_s": {"rev-vdW-DF2": [11.8, 12.1, 12.3], "r²SCAN+rVV10": [12.4, 12.6, 12.7], "optB88-vdW": [11.1, 11.5, 11.9], "RPBE": [13.0, 13.1, 13.1], "range": [1.9, 1.6, 1.2], "range_without_RPBE": [1.3, 1.1, 0.8]}}, "backward": {"rev-vdW-DF2_zero_point_change_to_the_top_eV": 0.0, "rev-vdW-DF2_prefactor_over_the_top_at_300_°C_per_s": "1.5e+12", "log10_rate_constant_per_s": {"rev-vdW-DF2": [10.6, 10.9, 11.1], "r²SCAN+rVV10": [9.5, 10.0, 10.3], "optB88-vdW": [11.2, 11.4, 11.5], "RPBE": [8.3, 8.9, 9.4], "range": [2.9, 2.5, 2.1], "range_without_RPBE": [1.7, 1.4, 1.2]}}}, "in_rev-vdW-DF2": {"apart": {"Al(Me-amd)I*": "Al to 2 Al and 2 Ni; N to 1 Al", "Al(Me-amd)*": "Al to 2 Al and 2 Ni", "I*": "I to 2 Al and 2 Ni"}, "along_the_path": {"before": {"eV_against_the_top_on_the_structures_mesh": -0.17, "parting_Al1–I17_Å": 2.61, "bonded": "Al to 2 Al and 1 Ni"}, "top": {"eV_against_the_top_on_the_structures_mesh": 0.0, "parting_Al1–I17_Å": 3.26, "bonded": "Al to 2 Al and 2 Ni; I to 1 Al and 1 Ni"}, "after": {"eV_against_the_top_on_the_structures_mesh": -0.05, "parting_Al1–I17_Å": 3.85, "bonded": "Al to 2 Al and 2 Ni; I to 2 Al and 2 Ni"}}, "at_the_top": {"bonds_to_the_slab_Å": {"Al1–Ni(s)": [2.41, 2.46], "Al1–Al(s)": [2.78, 2.93], "I17–Ni(s)": [2.77], "I17–Al(s)": [2.88]}, "own_bonds_Å": {"Al1–N6": 1.93, "C2–N6": 1.44, "Al1–C7": 2.35, "N6–C7": 1.34, "C7–C8": 1.49, "Al1–N12": 1.93, "C7–N12": 1.34, "N12–C13": 1.44}, "bader_charge_e": 0.38, "bader_charges_e": {"Al1": 1.75, "C2": 0.36, "N6": -1.37, "C7": 0.99, "C8": 0.02, "N12": -1.37, "C13": 0.37, "I17": -0.52}, "work_function_eV": {"clean": 4.89, "with_it": 3.37}, "d_band_centre_of_the_bonded_atoms_when_clean_eV": -1.53, "largest_move_of_a_slab_atom_Å": 0.12, "wavenumbers_cm-1": "9 28 36 40 52 69 76 84 92 98 112 131 154 190 198 257 270 313 497 553 580 584 798 931 1010 1063 1087 1107 1125 1137 1254 1347 1382 1400 1419 1426 1439 1443 1444 1448 1497 1514 2894 2898 2938 2946 2953 2991 2996 3009 3056", "structure_Å": "Al1 0.00 0.00 1.86; C2 1.72 1.87 3.82; H3 1.29 2.45 4.66; H4 2.72 1.51 4.13; H5 1.87 2.55 2.97; N6 0.85 0.80 3.40; C7 0.57 -0.29 4.13; C8 1.07 -0.52 5.52; H9 2.16 -0.66 5.50; H10 0.87 0.36 6.15; H11 0.61 -1.40 5.97; N12 -0.19 -1.13 3.42; C13 -0.70 -2.40 3.86; H14 -1.42 -2.29 4.69; H15 -1.23 -2.87 3.02; H16 0.10 -3.10 4.17; I17 -2.88 1.43 2.42; Al(s) 1.88 -1.22 -0.02; Al(s) -1.52 1.22 -0.11; Ni(s) -0.64 -1.14 -0.17; Ni(s) 0.95 1.11 -0.12; Ni(s) -4.02 1.17 -0.09"}}, "notes": ["In RPBE the top lies below the reactants or the products, so the barrier is only the rise to the higher of those."], "doubts": ["Some of these results are doubtful; see the notes after them."], "notes_on_the_results": {"doubts": ["On a rigid slab the saddle has no imaginary mode, so its lowest one is left out of the rates."]}, "run_times": ["a search for a fragment's poses with the learned potential PET-MAD (81 atoms): 540 s on 16 vCPUs (AMD EPYC).", "a search for a step's saddles with the learned potential PET-MAD (81 atoms): 1,559 s on 16 vCPUs (AMD EPYC).", "rev-vdW-DF2 search for a saddle and its ends in our DFT code, with the learned potential PET-MAD choosing the steps, 4 runs (81 atoms): 421 to 1,123 s each on 16 vCPUs (AMD EPYC).", "rev-vdW-DF2 relaxation of a slab in our DFT code (64 atoms): 23 s on 16 vCPUs (AMD EPYC).", "rev-vdW-DF2 single point on a slab in our DFT code, with a search for lower electronic states, 3 runs (64 to 81 atoms): 12 to 256 s each on 16 vCPUs (AMD EPYC).", "r²SCAN+rVV10 single point on a slab in our DFT code, with a search for lower electronic states, 2 runs (64 to 81 atoms): 68 to 163 s each on 16 vCPUs (AMD EPYC).", "optB88-vdW single point on a slab in our DFT code, with a search for lower electronic states, 2 runs (64 to 81 atoms): 25 to 61 s each on 16 vCPUs (AMD EPYC, Intel Xeon).", "RPBE single point on a slab in our DFT code, with a search for lower electronic states, 2 runs (64 to 81 atoms): 17 to 40 s each on 16 vCPUs (AMD EPYC).", "searches for saddles and their ends with a learned potential, and not DFT (81 atoms): 23 s on one shared H100.", "rev-vdW-DF2 force constants of an adsorbate by finite differences in our DFT code, 3 runs (81 atoms): 472 to 535 s each on 16 vCPUs (AMD EPYC)."]}